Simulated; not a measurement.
{"formula": "LaPtAl3", "space_group": "Pnma", "property": "relaxed structure and formation energy", "method": {"name": "r²SCAN", "program": "dft", "known_error": "On alloys and other crystals with few anions or none in our tests, it missed measured formation enthalpies by 0.05 eV per atom and volumes by 1.5% on average. Its competing phases and elements may have used any of our builds. Put on one zero, their energies agreed within 0.13 meV per atom in nine of ten, but about one magnetic run in fifty ended in another state."}, "notes": ["A learned potential took the relaxation's first steps, and DFT finished it. No distortion of lower symmetry was looked for, except any that an order of spins or orbitals brings, so the crystal may be unstable against one.", "The values with spin–orbit coupling rest on a further run, with no atom moved. All the others leave it out.", "The hull is built from a list of measured and predicted phases of these elements, in the same method. Most of those were relaxed by a learned potential and then loosely by DFT, which in a few left the potential's cell as it was.", "In our tests the cohesive energies of 22 transition metals missed by 0.4 eV per atom on average, and a compound carries its elements' errors in proportion.", "The states at the Fermi level are averaged over about 0.1 eV.", "A label such as Al1 counts that element's sites, in the structure's order.", "The formation energy is relative to double hcp La, fcc Pt and fcc Al."], "structure": {"cell": {"a": 8.455, "b": 4.295, "c": 11.122}, "sites": [["La", "4c", 0.1846, 0.25, 0.0161], ["Pt", "4c", 0.097, 0.25, 0.3542], ["Al", "4c", 0.056, 0.25, 0.5835], ["Al", "4c", 0.3595, 0.25, 0.7234], ["Al", "4c", 0.3789, 0.25, 0.2895]], "relaxed_in": "r²SCAN", "before_relaxation": {"source": "a calculated one from the Alexandria database", "space_group": "Pnma", "cell": {"a": 8.469, "b": 4.302, "c": 11.159}, "sites": [["La", "4c", 0.1858, 0.25, 0.0151], ["Pt", "4c", 0.0959, 0.25, 0.354], ["Al", "4c", 0.059, 0.25, 0.5846], ["Al", "4c", 0.3587, 0.25, 0.7218], ["Al", "4c", 0.3806, 0.25, 0.2935]]}}, "values": {"formation_energy_eV_per_atom": -0.875, "energy_above_hull_meV_per_atom": 48, "cohesive_energy_eV_per_atom": 4.95, "band_gap_eV": 0.0, "states_at_fermi_level_per_eV_per_atom": 0.36, "unenhanced_sommerfeld_coefficient_mJ_per_K2_per_mol_of_atoms": 0.84, "density_g_per_cm3": 6.82, "volume_Å3_per_atom": 20.19, "magnetic_order": "none", "formation_energy_with_spin_orbit_eV_per_atom": -0.872, "band_gap_with_spin_orbit_eV": 0.0, "states_at_fermi_level_with_spin_orbit_per_eV_per_atom": 0.36, "dimensions_of_bonding": 3, "is_polar": false, "nearest_neighbours_Å": {"Pt–Al": 2.44, "La–Al": 3.16}, "neighbours": {"La": "11 Al at 3.16 to 3.83 Å, 2 Pt at 3.36 Å and 2 La at 3.81 Å [2 more Pt at 3.77 to 3.83 Å]", "Pt": "7 Al at 2.44 to 2.62 Å and 2 La at 3.36 Å", "Al1": "3 Pt (1 at 2.57 and 2 at 2.60 Å), 6 Al at 2.72 to 3.19 Å and 3 La (2 at 3.16 and 1 at 3.33 Å)", "Al2": "2 Pt at 2.62 Å, 6 Al at 2.72 to 3.09 Å and 4 La (2 at 3.17, 1 at 3.58 and 1 at 3.83 Å)", "Al3": "2 Pt at 2.44 and 2.49 Å (156° apart), 6 Al (2 at 3.04, 2 at 3.09 and 2 at 3.19 Å) and 4 La (2 at 3.35, 1 at 3.37 and 1 at 3.46 Å) [distorted cuboctahedron]"}, "lowest_mixture_of_other_formulas": [{"formula": "La4Pt9Al24", "space_group": "P-1", "share_of_atoms": 0.463, "formation_energy_eV_per_atom": -0.968, "structure_is_by_analogy": true}, {"formula": "LaPtAl2", "space_group": "Cmcm", "share_of_atoms": 0.35, "formation_energy_eV_per_atom": -1.019, "structure_is_by_analogy": true}, {"formula": "LaAl2", "space_group": "Fd-3m", "share_of_atoms": 0.188, "formation_energy_eV_per_atom": -0.541, "structure_is_from": "the Materials Project"}], "energy_above_that_mixture_meV_per_atom": 31}, "notes_on_the_results": {"notes": ["The crystal lies 48 meV per atom above another structure of this formula, one from Alexandria in space group I4mm. That structure has a formation energy of −0.922 eV per atom and 20.4 Å³ per atom, and is listed with 5 atoms in its primitive cell. On its own mesh of k-points, that structure's gap is zero in r²SCAN.", "No lower state came from starting with parallel or opposed spins."]}, "run_times": {"relaxation_and_ground_state": ["The learned potential PET-MAD, first guess at the structure, which DFT may not use (20 atoms): 10 s on 4 vCPUs (AMD EPYC).", "r²SCAN single point, 3 runs (20 atoms): from 18 s (96 k-points, light settings) to 44 s (30 k-points, spin-polarised) on 4 vCPUs (Intel Xeon), summing to 84 s.", "r²SCAN single point, 9 runs: from 9 s (20 atoms, 96 k-points, spin-polarised, light settings) to 50 s (20 atoms, 240 k-points) on 16 vCPUs, summing to 2.7 min.", "r²SCAN relaxation (20 atoms, 108 k-points, 6 steps): 18 s on 16 vCPUs (AMD EPYC).", "r²SCAN single point with band energies (20 atoms, 120 k-points, bands at 135 k-points): 15 s on 16 vCPUs (AMD EPYC).", "r²SCAN single point with density of states (20 atoms, 72 k-points, 576-point k-mesh for the density of states): 17 s on 16 vCPUs (Intel Xeon).", "r²SCAN+SOC single point with density of states (20 atoms, 72 k-points, 576-point k-mesh for the density of states): 50 s on 16 vCPUs (AMD EPYC).", "Together these used 76 vCPU-minutes."]}}